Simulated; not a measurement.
{"property": "binding energies and charge levels of a defect pair", "host": "β-Si₃N₄", "formula": "Si3N4", "space_group": "P6_3/m", "defect": "Ge on a site of Si next to Ti on a site of Si", "symbol": "Ge_Si–Ti_Si", "method": "The defects' values and the gaps are calculated by DFT, and not measured. The main ones are the hybrid HSE06's, with PBE0's and r²SCAN's beside them where those were obtained. The program is the DFT code, a plane-wave PAW code, at 420 eV, with one mean-value k-point in each supercell. In every functional the cell is held at r²SCAN's lattice, and the host's sites and the distances between them are r²SCAN's. At each charge r²SCAN relaxed many starts in the small cell (sites, bonds made or broken, spins and random moves), and the best of those in the main cell. HSE06 then relaxed the best few at the charges that might be stable, with further starts where a carrier might settle on one atom. PBE0, whose gap is wider, relaxed HSE06's lowest states again. Charged cells have Kumagai and Oba's correction (Phys. Rev. B 89, 195205), by our own code, with the static permittivity. Band edges are the perfect crystal's in the same functional, a hybrid's from a coarse mesh plus r²SCAN's change to a fine one, and they aren't shifted to the measured gap. As a check of the size, r²SCAN's lowest structures were relaxed again in the large cell. There is no spin–orbit coupling, dispersion term or vibrational energy. Each run's spin is collinear and fixed. Open shells with no net spin were tried only on dangling bonds in a covalent crystal, or where some moments had turned over by themselves. Holes on separate anions were mostly tried only with parallel spins, so their net spin is undecided.", "known_error": "Against 60 measured levels of pairs, most of them in Si and none a deep one in an oxide, this method's HSE06 missed by 0.09 eV on average and by at most 0.42, so close levels or spins may be in the wrong order, and 14 of the 60 came out metastable or at or beyond a band's edge. Against 18 measured binding energies HSE06 missed by 0.21 eV on average and by at most 0.74, nearly always binding too strongly. Other functionals' values weren't checked against measurements. Levels in wide-gap oxides and nitrides are probably less sure, since they move with the share of exact exchange. The large cell moved about 95% of r²SCAN's levels and bindings by 0.09 eV or less, though it tends to move a layered host's further. Searching 61 defects again, with three times the random moves, found a lower state in HSE06 for 5 of them, by 0.2 to 0.5 eV, and at 7 of 183 stable charges.", "definitions": "The two parts are nearest neighbours of their kinds of site, except where an atom has left its site and joins them, and an interstitial lies beside its partner or on an atom beside it. A binding energy is the separate parts' energy less the pair's, so it's positive where they attract. At a fixed charge the parts share it in the cheapest way that their counted states allow, which may leave a hole (h⁺) or an electron (e⁻) to the crystal. At a given Fermi level each has its own stable charge, and electrons come and go at that level. A neutral defect is the lowest of its neutral state and its charged ones with their carriers given to the crystal, at the band's edge or self-trapped. Each charge has the lowest sites, shape and spin that were found for it, so a level may join states on unlike sites. Levels are thermodynamic. Stable charges, structures and unlabelled values are HSE06's. A level at or just beyond an edge is of a localised state, and may lie inside the real gap, above all where HSE06's is too narrow. Another functional's values are for the same charges, from its own valence band, and may lie outside its own gap. They're left out where no such state was obtained in it, or its lowest isn't counted. A state isn't counted if a carrier has over 30% of its weight spread on the far half of the atoms, so shallow, hydrogen-like levels are missing, and such a donor or acceptor shows as charged across the gap. Nor is one in which the host breaks down at an extreme charge, by joining its anions with more holes than the parts bring or by further atoms leaving their sites, though most that have a milder charge's shape do count, as do most pairs with v_O at +2. Such states weren't searched in full. A state's energy is its cell's less the perfect cell's, with its electrons exchanged at the valence band's top and no reservoir for its atoms. Its nearest atoms are in Å from its middle. An atom's moment is the spin in its share of the cell, which can be a neighbour's dangling bond's. A small v is a vacancy.", "notes_with_values_in_HSE06_unless_they_name_another_method": ["Some of these results are doubtful; see the notes after them."], "band_gap_eV": {"HSE06": 5.78, "PBE0": 6.54, "r2SCAN": 4.99}, "binding_energies": {"at_fixed_charge": [{"reaction": "Ge_Si(0) + Ti_Si(0) → Ge_Si–Ti_Si(0)", "binding_eV": {"HSE06": -0.02, "PBE0": -0.02, "r2SCAN": -0.03, "r2SCAN_in_the_large_cell": -0.03}}, {"reaction": "Ge_Si(0) + Ti_Si(-1) → Ge_Si–Ti_Si(-1)", "binding_eV": {"HSE06": -0.04, "PBE0": -0.05, "r2SCAN": -0.03, "r2SCAN_in_the_large_cell": -0.03}}, {"reaction": "Ge_Si(-2) + Ti_Si(-1) → Ge_Si–Ti_Si(-3)", "binding_eV": {"HSE06": -0.59, "PBE0": -0.59, "r2SCAN": -0.59, "r2SCAN_in_the_large_cell": -0.53}}], "by_fermi_level_in_HSE06": [{"fermi_level": "the valence band's top", "reaction": "Ge_Si(0) + Ti_Si(0) → Ge_Si–Ti_Si(0)", "binding_eV": {"HSE06": -0.02}}, {"fermi_level": "mid-gap", "reaction": "Ge_Si(0) + Ti_Si(0) → Ge_Si–Ti_Si(0)", "binding_eV": {"HSE06": -0.02}}, {"fermi_level": "the conduction band's bottom", "reaction": "Ge_Si(-2) + Ti_Si(-2) → Ge_Si–Ti_Si(-3) + e⁻", "binding_eV": {"HSE06": -0.97}}], "between_neutral_defects_in_HSE06": {"binding_eV": {"HSE06": -0.02}, "with_their_carriers_in_the_crystal": []}, "further_apart_in_r2SCAN": {"charge": 0, "about": "Some pairings beyond nearest neighbours, on the nearest pair's kinds of site, each relaxed once at its spin, with no search. A negative energy means that it's bound more strongly.", "pairings": [{"sites_apart_Å": 3.89, "energy_above_the_nearest_pair_eV": {"r2SCAN": -0.06}}]}}, "stable_charges_in_HSE06": [0, -1, -3], "charge_transition_levels": [{"transition": "(0/-1)", "above_valence_band_eV": {"HSE06": 3.62, "PBE0": 4.0, "r2SCAN": 3.23, "r2SCAN_in_the_large_cell": 3.25}, "below_conduction_band_in_HSE06_eV": 2.16}, {"transition": "(-1/-3)", "above_valence_band_eV": {"HSE06": 5.02, "PBE0": 5.4, "r2SCAN": 4.31, "r2SCAN_in_the_large_cell": 4.28}, "below_conduction_band_in_HSE06_eV": 0.76}], "levels_of_metastable_charges_between": [{"transition": "(-1/-2)", "above_valence_band_eV": {"HSE06": 5.34, "r2SCAN": 4.54}, "below_conduction_band_in_HSE06_eV": 0.44}, {"transition": "(-2/-3)", "above_valence_band_eV": {"HSE06": 4.7, "r2SCAN": 4.08}, "below_conduction_band_in_HSE06_eV": 1.08}], "parts_alone": {"Ge_Si": {"stable_charges_in_HSE06": [0, -2], "charge_transition_levels": [{"transition": "(0/-2)", "above_valence_band_eV": {"HSE06": 4.74, "PBE0": 5.13, "r2SCAN": 4.03, "r2SCAN_in_the_large_cell": 4.03}, "below_conduction_band_in_HSE06_eV": 1.03}], "levels_of_metastable_charges_between": [{"transition": "(0/-1)", "above_valence_band_eV": {"HSE06": 5.65, "r2SCAN": 4.94}, "below_conduction_band_in_HSE06_eV": 0.13}, {"transition": "(-1/-2)", "above_valence_band_eV": {"HSE06": 3.84, "r2SCAN": 3.12}, "below_conduction_band_in_HSE06_eV": 1.94}]}, "Ti_Si": {"stable_charges_in_HSE06": [0, -1, -2], "charge_transition_levels": [{"transition": "(0/-1)", "above_valence_band_eV": {"HSE06": 3.6, "PBE0": 3.98, "r2SCAN": 3.22, "r2SCAN_in_the_large_cell": 3.24}, "below_conduction_band_in_HSE06_eV": 2.18}, {"transition": "(-1/-2)", "above_valence_band_eV": {"HSE06": 5.4, "PBE0": 5.79, "r2SCAN": 4.75, "r2SCAN_in_the_large_cell": 4.78}, "below_conduction_band_in_HSE06_eV": 0.38}]}}, "states": [{"method": "HSE06", "charge": 1, "stable_for_fermi_levels_eV": null, "net_spin_μB": 1, "structure": "One Ge lies on a 4-fold site of Si, with 4 N at 1.79 to 1.88 Å. One Ti lies on a 4-fold site of Si, with 4 N at 1.86 to 1.88 Å. Those two atoms are 3.16 Å apart. Its largest moments, in μB, are 0.55 on N.", "energy_eV": {"HSE06": -5519.351}, "of_which_Kumagai_Oba_correction_eV": 0.291}, {"method": "HSE06", "charge": 0, "stable_for_fermi_levels_eV": [0.0, 3.62], "net_spin_μB": 0, "structure": "One Ge lies on a 4-fold site of Si, with 4 N at 1.81 to 1.82 Å. One Ti lies on a 4-fold site of Si, with 4 N at 1.86 to 1.88 Å. Those two atoms are 3.17 Å apart.", "energy_eV": {"HSE06": -5519.534}, "of_which_Kumagai_Oba_correction_eV": 0, "nearest_atoms": ["Ge 0.13 -1.39 -0.74", "Ti -0.13 1.39 0.74", "N 0.09 -0.45 0.81", "N 1.58 -2.50 -0.73", "N -1.33 -2.47 -0.73", "N 0.09 -0.40 -2.27", "N 1.63 2.00 0.73", "N -1.00 1.80 2.35", "N -0.99 1.78 -0.88"], "next_state_found": {"method": "HSE06", "higher_by_eV": {"HSE06": 0.04}, "net_spin_μB": 0, "structure": "One Ge lies on a 4-fold site of Si, with 4 N at 1.80 to 1.83 Å. One Ti lies on a 4-fold site of Si, with 4 N at 1.86 to 1.87 Å. Those two atoms are 3.06 Å apart."}}, {"method": "HSE06", "charge": -1, "stable_for_fermi_levels_eV": [3.62, 5.02], "net_spin_μB": 1, "structure": "One Ge lies on a 4-fold site of Si, with 4 N at 1.78 to 1.84 Å. One Ti lies on a 4-fold site of Si, with 4 N at 1.93 to 1.98 Å. Those two atoms are 3.23 Å apart. Its largest moments, in μB, are 0.82 on Ti.", "energy_eV": {"HSE06": -5515.915}, "of_which_Kumagai_Oba_correction_eV": 0.1, "nearest_atoms": ["Ge 0.15 -1.44 -0.72", "Ti -0.15 1.44 0.72", "N 0.08 -0.53 0.80", "N 1.59 -2.56 -0.75", "N -1.31 -2.55 -0.75", "N 0.12 -0.48 -2.29", "N -0.99 1.75 2.43", "N -0.99 1.74 -0.99", "N 1.71 1.97 0.72"], "next_state_found": {"method": "HSE06", "higher_by_eV": {"HSE06": 0.07}, "net_spin_μB": 1, "structure": "One Ge lies on a 4-fold site of Si, with 4 N at 1.77 to 1.84 Å. One Ti lies on a 4-fold site of Si, with 4 N at 1.91 to 1.98 Å. Those two atoms are 3.04 Å apart. Its largest moments, in μB, are 0.83 on Ti."}}, {"method": "HSE06", "charge": -2, "stable_for_fermi_levels_eV": null, "net_spin_μB": 2, "structure": "One Ge lies on a 4-fold site of Si, with 4 N at 1.77 to 1.85 Å. One Ti lies 0.41 Å from a 4-fold site of Si, with 5 N at 1.96 to 2.61 Å. Those two atoms are 3.33 Å apart. Its largest moments, in μB, are 1.43 on Ti.", "energy_eV": {"HSE06": -5510.577}, "of_which_Kumagai_Oba_correction_eV": 0.62}, {"method": "HSE06", "charge": -3, "stable_for_fermi_levels_eV": [5.02, 5.78], "net_spin_μB": 1, "structure": "One Ge lies between the sites, with 3 N at 1.95 to 1.99 Å. One Ti lies on a 4-fold site of Si, with 4 N at 1.93 to 1.98 Å. A 4-fold site of Si is empty, 1.63 Å from the Ge and 4.66 Å from the Ti. Those two atoms are 3.25 Å apart. Its largest moments, in μB, are 0.84 on Ti.", "energy_eV": {"HSE06": -5505.878}, "of_which_Kumagai_Oba_correction_eV": 1.528, "nearest_atoms": ["Ge -0.65 -0.33 0.00", "Ti 1.27 2.29 0.00", "N -0.83 -3.79 -0.01", "N 0.22 -1.29 -1.51", "N 0.22 -1.29 1.52", "N -2.36 -1.27 0.00", "N 0.46 2.75 -1.70", "N 0.46 2.75 1.70", "N 3.10 2.96 0.00", "N 1.81 0.38 0.00"], "next_state_found": {"method": "HSE06", "higher_by_eV": {"HSE06": 0.33}, "net_spin_μB": 1, "structure": "One Ge lies between the sites, with 3 N at 1.93 to 2.04 Å. One Ti lies on a 4-fold site of Si, with 4 N at 1.91 to 1.98 Å. A 4-fold site of Si is empty, 1.61 Å from the Ge and 3.27 Å from the Ti. Those two atoms are 2.86 Å apart. Its largest moments, in μB, are 0.81 on Ti."}}, {"method": "HSE06", "charge": -4, "stable_for_fermi_levels_eV": null, "net_spin_μB": 2, "structure": "One Ge lies between the sites, with 4 N at 1.99 to 2.53 Å. One Ti lies 0.30 Å from a 4-fold site of Si, with 5 N at 1.97 to 2.69 Å. A 4-fold site of Si is empty, 1.68 Å from the Ge and 4.90 Å from the Ti. Those two atoms are 3.44 Å apart. Its largest moments, in μB, are 1.47 on Ti.", "energy_eV": {"HSE06": -5499.807}, "of_which_Kumagai_Oba_correction_eV": 2.832}, {"method": "HSE06", "charge": -5, "stable_for_fermi_levels_eV": null, "net_spin_μB": 1, "structure": "One Ge lies between the sites, with 4 N at 1.99 to 2.54 Å. One Ti lies 0.35 Å from a 4-fold site of Si, with 5 N at 1.97 to 2.73 Å. A 4-fold site of Si is empty, 1.71 Å from the Ge and 4.88 Å from the Ti. Those two atoms are 3.38 Å apart. Its largest moments, in μB, are 0.86 on Ti.", "energy_eV": {"HSE06": -5493.342}, "of_which_Kumagai_Oba_correction_eV": 4.404}], "search": {"charges_tried": [-6, -5, -4, -3, -2, -1, 0, 1, 2], "r2SCAN_relaxations_in_the_small_cell": 531, "r2SCAN_relaxations_in_the_main_cell": 54, "HSE06_relaxations": 24}, "host_crystal": {"lattice": "relaxed in r²SCAN", "primitive_cell_Å": ["0.0000 0.0000 -2.9056", "3.8027 -6.5865 0.0000", "-7.6055 0.0000 0.0000"], "atoms_Å": ["Si -4.0126 -3.9121 -2.1792", "Si 0.2099 -2.6744 -0.7264", "Si 1.3817 -5.4311 -0.7264", "Si -5.1844 -1.1554 -2.1792", "Si -2.2112 -1.5190 -2.1792", "Si -1.5916 -5.0676 -0.7264", "N -3.8027 -2.1955 -2.1792", "N 0.0000 -4.3910 -0.7264", "N -2.4278 -4.6168 -2.1792", "N -1.3750 -1.9697 -0.7264", "N -4.8211 -4.4109 -0.7264", "N 1.0184 -2.1756 -2.1792", "N 1.4094 -6.3806 -2.1792", "N -5.2121 -0.2059 -0.7264"], "static_permittivity_in_r2SCAN_xx_yy_zz": [7.7, 7.7, 7.7], "supercells": {"small": {"atoms": 84, "nearest_image_Å": 9.6}, "main": {"atoms": 168, "nearest_image_Å": 13.2, "matrix": [[0, 2, 1], [0, 1, -1], [-4, -1, 0]], "k_point": [0.105, -0.188, -0.292]}, "large": {"atoms": 336, "nearest_image_Å": 16.3}}}, "notes_on_the_results": {"notes_with_values_in_HSE06_unless_they_name_another_method": ["Ge_Si–Ti_Si(-3) has rearranged so that its parts' sites are 4.65 Å apart, against 2.91 Å for the nearest such sites, so its binding and levels aren't those of a plain pair on nearest sites. One on neighbouring sites was 0.33 eV higher.", "Ge_Si–Ti_Si(-3) has more electrons than such parts usually hold, near the conduction band, so some may be the host's own."]}, "run_times": ["search of many r²SCAN relaxations, four at a time, in the small cell, 11 runs (84 atoms): 603 to 1,504 s each on 16 vCPUs (AMD EPYC).", "r²SCAN relaxation, in the main cell, 56 runs: 46 to 248 s each on 8 vCPUs (AMD EPYC, Intel Xeon).", "HSE06 band edges, in the primitive cell (14 atoms): 13 s on 32 vCPUs (AMD EPYC).", "r²SCAN band edges, in the primitive cell, 2 runs (14 atoms): 4 to 16 s each on 32 vCPUs (AMD EPYC).", "HSE06 relaxation, in the main cell, 25 runs: 5 to 22 s each on one H100.", "r²SCAN relaxation, in the large cell: 35 s on 32 vCPUs (AMD EPYC).", "r²SCAN relaxation, in the large cell, 3 runs: 5 to 8 s each on one H100.", "PBE0 relaxation, in the main cell, 5 runs: 5 to 11 s each on one H100.", "PBE0 band edges, in the primitive cell (14 atoms): 11 s on 32 vCPUs (AMD EPYC)."]}